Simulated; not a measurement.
{"material": "amorphous SnO₂", "defect": "Mn in place of Sn", "method": "These results are calculated by density functional theory, in the hybrid HSE06 unless a key names another functional. The film is modelled by 6 periodic cells, with no surface, which were chosen from 8 for a low energy and a wide gap. First the learned potential PET-MAD-S 1.6 quenched them from the melt at about 60 K/ps, with springs to keep hot anions from pairing. r²SCAN then aged each by keeping whichever of over 100 local disturbances lowered it, and r²SCAN+rVV10 relaxed it to zero stress. Plain r²SCAN then relaxed its atoms once more. Each site is a random Sn atom of a cell. The film only relaxes about the defect, and isn't melted or annealed with it, so an impurity that was there during growth may be bonded otherwise. Our plane-wave PAW DFT code relaxed each charge at fixed volume and spin, first in r²SCAN (500 eV) from distorted starts and from the neighbouring charges' structures, and then in HSE06 (450 eV) from the best of those, at the k-point (¼, ¼, ¼), with Γ too for the band edges. Spin–orbit coupling and zero-point motion are left out. Charged cells have Kumagai and Oba's correction, and vertical levels that of Gake et al., both in our own code, with the film's dielectric constants from perturbation theory in r²SCAN, at Γ in one to three of its cells.", "known_error": "In our tests, mostly on vacancies, H and main-group guests in oxides and nitrides, a site's thermodynamic level in HSE06 moved by 0.05 eV in VASP at the same structures (root mean square), by 0.2 in a cell four times as large, and by 0.2 with 60% more starts, which moved a mean of six sites by 0.1. Most hardly moved, and a few by 1 eV or more. Those starts moved HSE06's vertical levels by 0.4 eV, and formation energies in both HSE06 and r²SCAN by 0.2, apart from two sites in Si₃N₄. Where we compared them, HSE06's gaps of such cells lay from about 1.5 eV under measured ones (SiO₂ and AlN) to about 1 over (Nb₂O₅), so whether a level near an edge is in a real film's gap isn't settled.", "check_against_measurements": "In HSE06, eleven vertical levels in amorphous oxides were 0.9 eV from measured absorption, photoemission and detrapping energies (root mean square), which misses our bar of 0.6, though an absorption also has the attraction that these leave out. The error in a change was 1.2 eV, against 2.1 for predicting none. HSE06's thermodynamic levels in two silicate glasses failed against redox potentials in melts: under 80% of pairs were in order, and changes were worse than predicting none. A melt compensates each charge and these cells don't, and the errors follow the defect's charge, by about 1 eV for each unit.", "definitions": "A level is the Fermi level at which two relaxed charges are equal in energy, whatever barrier lies between them. A vertical level keeps the atoms of its first charge, and has no attraction between electron and hole. Each method's edges are its own highest filled and lowest empty levels of the same cell with nothing added. They can be tail states, and they and the film's own traps can lie on the miscoordinated atoms that a fast quench leaves. U is the level at which a charge gains an electron less that at which it loses one. It is given only at sites where every carrier is on or beside the defect, and the spin on the Mn changes in both steps with no bond between anions made or broken, so its mean needn't be the difference of the mean levels. A carrier counts as spread if under about half of it lies in a sphere of 15 atoms' volume. So small a cell can't hold a shallow, hydrogen-like state. A state with no unpaired electron is spin-restricted. Each method has its own state of each charge, which is the lowest that it found, except that one with a spread carrier has to be 0.7 eV lower to count, and one with a carrier trapped elsewhere 0.5 eV. Charges that weren't tried can be lower, as the film itself can trap further carriers. A bond is any contact within 0.45 Å of the covalent radii's sum that no third atom bridges at over 80°. Formation energies have the Fermi level at the method's own valence edge, and exchange atoms with δ-Mn and grey Sn. They leave out what the glass itself gained, where undoing the defect shows a gain. If the Mn held all the change, its formal valence would be the charge plus 4. An atom's spin or share is that in its Voronoi cell.", "charges_tried": ["+1", "0", "−1", "−2"], "site": "6 of 6", "place_angstrom": [3.29, 6.45, 11.25], "bonds_of_the_Sn_that_was_there_in_r2scan": "O at 1.95, O at 1.99, O at 2.05, O at 2.06, O at 2.14, O at 2.19 Å", "the_host_cells_atoms_by_number_of_bonds_in_r2scan": {"O": {"2": 8, "3": 61, "4": 1}, "Sn": {"5": 7, "6": 28}}, "structure_before_relaxing_made_from_the_r2scan_host": {"lattice_angstrom": [[11.036, -0.02, -0.331], [-0.02, 10.767, -0.171], [-0.331, -0.171, 11.378]], "positions_angstrom": {"O1": [4.85, 9.28, 6.89], "O2": [3.89, 9.91, 4.09], "O3": [2.71, 6.24, 3.47], "O4": [9.47, 9.41, 8.02], "O5": [6.16, 4.84, 8.57], "O6": [8.44, 7.43, 4.58], "O7": [1.76, 2.31, 2.91], "O8": [10.11, 1.2, 3.82], "O9": [5.57, 9.32, 1.49], "O10": [2.18, 9.19, 8.8], "O11": [1.41, 1.11, 9.73], "O12": [7.77, 2.54, 9.96], "O13": [6.33, 2.31, 7.04], "O14": [0.44, 9.58, 10.88], "O15": [3.7, 8.34, 10.75], "O16": [6.9, 0.8, 0.77], "O17": [3.95, 3.95, 4.07], "O18": [7.13, 0.04, 8.0], "O19": [1.82, 6.3, 9.83], "O20": [2.27, 10.71, 1.93], "O21": [5.94, 9.47, 9.78], "O22": [2.13, 7.87, 5.91], "O23": [10.85, 1.7, 0.72], "O24": [-0.2, 7.07, 3.4], "O25": [8.54, 2.58, 1.86], "O26": [10.04, 9.32, 5.06], "O27": [0.37, 2.41, 6.87], "O28": [5.15, 2.22, 10.38], "O29": [0.41, 4.64, 2.21], "O30": [4.96, 6.5, 1.28], "O31": [3.71, 0.07, 11.08], "O32": [8.27, 8.08, 1.56], "O33": [3.18, 2.52, 0.39], "O34": [0.71, 10.38, 7.2], "O35": [2.19, 5.55, 7.22], "O36": [7.56, 7.76, 10.46], "O37": [3.95, 7.14, 8.32], "O38": [6.51, 0.27, 5.11], "O39": [2.63, 3.28, 8.81], "O40": [7.45, 5.03, 0.3], "O41": [5.82, 8.35, 4.37], "O42": [4.09, 4.14, 6.58], "O43": [0.75, 4.85, 5.16], "O44": [4.21, 1.64, 5.51], "O45": [4.13, 0.46, 8.41], "O46": [6.8, 5.04, 5.98], "O47": [0.28, 3.77, 10.74], "O48": [0.1, 4.55, 8.33], "O49": [8.9, 5.67, 9.53], "O50": [8.75, 3.62, 7.44], "O51": [8.96, 1.18, 6.1], "O52": [8.42, 10.25, 10.65], "O53": [2.62, 5.11, 1.09], "O54": [7.68, 7.57, 7.45], "O55": [9.31, 3.83, 4.5], "O56": [1.39, 0.34, 4.61], "O57": [9.99, 1.33, 8.86], "O58": [6.19, 5.39, 3.31], "O59": [2.34, 7.82, 1.09], "O60": [9.43, 5.92, 6.42], "O61": [4.3, 4.95, 10.26], "O62": [8.78, 5.51, 2.22], "O63": [4.53, 6.48, 5.41], "O64": [-0.05, 7.38, 8.27], "O65": [10.6, 9.62, 1.99], "O66": [6.87, 2.84, 3.99], "O67": [7.91, 10.31, 2.98], "O68": [4.86, 1.07, 2.82], "O69": [10.82, 6.63, 0.1], "O70": [5.52, 3.57, 1.5], "Sn71": [4.28, 5.11, 2.45], "Sn72": [-0.12, 5.76, 9.91], "Sn73": [5.42, 0.49, 6.83], "Sn74": [8.78, 6.56, 0.27], "Sn75": [3.81, 5.01, 8.33], "Sn76": [3.31, 1.68, 9.77], "Sn77": [8.8, 1.57, 0.14], "Sn78": [7.35, 4.09, 2.28], "Sn79": [0.55, 2.72, 8.95], "Sn80": [5.83, 10.04, 3.29], "Sn81": [1.43, 3.25, 1.09], "Sn82": [8.2, 1.77, 7.95], "Sn83": [-0.12, 0.58, 5.96], "Sn84": [6.14, 3.91, 10.3], "Sn85": [9.55, 7.96, 6.49], "Sn86": [3.93, 8.38, 5.34], "Sn87": [5.52, 3.35, 5.45], "Sn88": [7.88, 5.45, 7.72], "Sn89": [11.24, 10.25, 8.74], "Sn90": [9.36, 8.68, 3.19], "Sn91": [6.6, 6.61, 4.8], "Sn92": [8.15, 1.3, 4.24], "Sn93": [7.17, 9.48, 0.36], "Sn94": [10.37, 4.1, 6.19], "Sn95": [4.18, 9.2, 8.94], "Sn96": [2.78, 5.3, 5.3], "Sn97": [0.42, 0.61, 2.7], "Sn98": [1.91, 7.44, 7.88], "Sn99": [3.13, 1.02, 3.88], "Sn100": [5.05, 1.63, 0.93], "Sn101": [2.59, 9.67, 0.28], "Sn102": [7.71, 9.14, 8.89], "Sn103": [1.22, 6.54, 2.03], "Sn104": [10.31, 5.11, 3.42], "Mn105": [3.29, 6.45, 11.25]}}, "gap_in_hse06_ev": 2.37, "gap_in_r2scan_ev": 1.29, "levels": [{"charges": "+1/0", "above_valence_edge_in_hse06_ev": 0.76, "below_conduction_edge_in_hse06_ev": 1.62, "above_valence_edge_in_r2scan_ev": 0.27, "notes_on_hse06": ["Here the spin changes on the atoms beside the Mn, and hardly on the Mn itself."]}, {"charges": "0/−1", "above_valence_edge_in_hse06_ev": 2.3, "below_conduction_edge_in_hse06_ev": 0.07, "above_valence_edge_in_r2scan_ev": 2.07}, {"charges": "−1/−2", "above_valence_edge_in_hse06_ev": null, "below_conduction_edge_in_hse06_ev": null, "notes_on_hse06": ["Here there is no value, as a carrier is spread over the cell at charge −2."]}], "vertical_levels": [{"from_charge": "+1", "to_charge": "0", "above_valence_edge_in_hse06_ev": 1.98, "below_conduction_edge_in_hse06_ev": 0.39}, {"from_charge": "0", "to_charge": "+1", "above_valence_edge_in_hse06_ev": -0.15, "below_conduction_edge_in_hse06_ev": 2.53, "notes_on_hse06": ["Here it lies within the valence band."]}, {"from_charge": "−1", "to_charge": "0", "above_valence_edge_in_hse06_ev": 1.06, "below_conduction_edge_in_hse06_ev": 1.31}], "states_in_hse06": [{"charge": "+1", "unpaired_electrons": 2, "carriers": "on or beside the defect", "lowest_of_the_charges_tried_at_fermi_levels": "below 0.76 eV", "formation_energy_in_r2scan_ev": -0.95, "correction_included_in_hse06_ev": 0.01, "bonds_of_the_added_Mn": "O at 1.75, O at 1.88, O at 1.93, O at 1.93, O at 1.94, O at 1.98 Å", "atoms_with_most_spin": [{"atom": "Mn105", "spin": 2.85}, {"atom": "O15", "spin": -0.78, "from_the_added_atom_angstrom": 1.9, "bonds": "Mn at 1.88, Sn at 2.26, Sn at 2.26 Å"}, {"atom": "O10", "spin": -0.16, "from_the_added_atom_angstrom": 3.6, "bonds": "Sn at 1.99, Sn at 2.06, Sn at 2.46 Å"}], "other_minima": [{"uncorrected_energy_over_this_in_hse06_ev": 0.11, "unpaired_electrons": 4}], "unpaired_electrons_tried_in_either_method": [0, 2, 4], "starts": {"HSE06": 2, "r²SCAN": 16}, "largest_force_ev_per_angstrom": 0.032, "relaxed_positions_of_atoms_that_moved_over_0.15_angstrom": {"O10": [2.31, 9.13, 9.14], "O15": [3.74, 8.07, 10.72], "O22": [2.14, 8.17, 6.05], "O30": [4.78, 6.55, 1.14], "O58": [6.2, 5.5, 3.17], "O59": [2.37, 7.75, 0.91], "O61": [4.25, 5.12, 10.28], "Sn89": [11.06, 10.36, 8.82]}}, {"charge": "0", "unpaired_electrons": 3, "carriers": "on or beside the defect", "lowest_of_the_charges_tried_at_fermi_levels": "above 0.76 eV and below 2.30 eV", "formation_energy_in_r2scan_ev": -0.67, "bonds_of_the_added_Mn": "O at 1.75, O at 1.85, O at 1.92, O at 1.95, O at 2.01, O at 2.05 Å", "atoms_with_most_spin": [{"atom": "Mn105", "spin": 2.87}], "unpaired_electrons_tried_in_either_method": [1, 3], "starts": {"HSE06": 2, "r²SCAN": 10}, "largest_force_ev_per_angstrom": 0.01, "relaxed_positions_of_atoms_that_moved_over_0.15_angstrom": {"O15": [3.68, 8.14, 10.75], "O22": [2.14, 8.06, 5.87], "O30": [4.78, 6.55, 1.16], "O35": [2.09, 5.67, 7.12], "O37": [3.89, 7.21, 8.16], "O41": [5.91, 8.41, 4.48], "O58": [6.19, 5.51, 3.16], "O59": [2.36, 7.69, 0.95], "O61": [4.29, 5.16, 10.26], "Sn75": [3.52, 5.11, 8.42], "Sn98": [1.88, 7.58, 7.78]}}, {"charge": "−1", "unpaired_electrons": 4, "carriers": "on or beside the defect", "lowest_of_the_charges_tried_at_fermi_levels": "above 2.30 eV", "formation_energy_in_r2scan_ev": 1.4, "correction_included_in_hse06_ev": 0.2, "bonds_of_the_added_Mn": "O at 1.78, O at 1.97, O at 2.00, O at 2.05, O at 2.16, O at 2.26 Å", "atoms_with_most_spin": [{"atom": "Mn105", "spin": 3.73}], "other_minima": [{"uncorrected_energy_over_this_in_hse06_ev": 0.85, "unpaired_electrons": 2, "carriers": "some away from the defect"}], "unpaired_electrons_tried_in_either_method": [0, 2, 4], "starts": {"HSE06": 2, "r²SCAN": 12}, "largest_force_ev_per_angstrom": 0.036, "relaxed_positions_of_atoms_that_moved_over_0.15_angstrom": {"O30": [4.83, 6.49, 1.11], "O58": [6.18, 5.49, 3.18]}}, {"charge": "−2", "unpaired_electrons": 3, "carriers": "some spread over the cell", "bonds_of_the_added_Mn": "O at 1.77, O at 1.97, O at 2.00, O at 2.04, O at 2.16, O at 2.26 Å", "atoms_with_most_spin": [{"atom": "Mn105", "spin": 3.72}], "other_minima": [{"uncorrected_energy_over_this_in_hse06_ev": 0.0, "unpaired_electrons": 5}], "unpaired_electrons_tried_in_either_method": [1, 3, 5], "starts": {"HSE06": 4, "r²SCAN": 12}, "largest_force_ev_per_angstrom": 0.033, "relaxed_positions_of_atoms_that_moved_over_0.15_angstrom": {"O25": [8.43, 2.5, 1.93], "O30": [4.83, 6.49, 1.12], "O41": [5.89, 8.41, 4.5], "O58": [6.17, 5.51, 3.18], "Sn75": [3.65, 5.04, 8.4]}}]}